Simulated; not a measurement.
{"material": "amorphous Sn₄₉In₃₄Mg₁₇ oxide", "family": "amorphous oxide semiconductors", "design": {"base": "Sn", "second": "In", "second_percent": 34, "third": "Mg", "third_percent": 17, "fourth": null, "fourth_percent": 0}, "nominal_atomic_percent": {"In": 12.78, "Mg": 6.39, "O": 62.41, "Sn": 18.42}, "method": "The learned potential PET-MAD-S 1.6 cooled 6 melts of about 97 atoms (starting temperature 3500 to 3800 K) at 77 to 240 K/ps, with its pressure corrected to DFT's, to 45% of their starting temperature, and then to 300 K in a few ps. r²SCAN+rVV10 then relaxed each glass's atoms and volume at 0 K. Springs kept the hot anions from pairing. So fast a quench leaves more disorder than a real glass has, and the composition may really crystallise or unmix. VASP then calculated the cells in r²SCAN+rVV10 at one k-point, without spin. A cell counts as relaxed if no force is over 0.15 eV/Å. A learned potential proposes how the ions follow a strain or a field, and directions in which it slides are pinned. That can leave one cell's modulus a fifth too high. The moduli are Voigt's averages, an upper bound. Neighbours are counted within 1.32 times the cation's usual distance to its three nearest anions, and their means are over the cations. The mean bond length averages each kind of bond's median. The formation energy is from the elements' crystals and molecules, whose runs had their own cutoff and k-meshes, with no correction. The electrons' responses are plain r²SCAN's. ε∞ is from our DFT code, by perturbation theory on a 3×3×3 mesh, with the cells as VASP had relaxed them. The ions' part of κ is VASP's, with Born charges from a finite field at one k-point. The spectrum is VASP's, of independent electrons on a 3×3×3 mesh, with the empty bands raised by HSE06's shift. Tauc's line is fitted where α is 30,000 to 200,000 per cm, and no gap is given where it ends well below the cells' lowest transitions. The index is at 633 nm, from our DFT code's ε∞, with that spectrum's dispersion.", "check_against_measurements": {"summary": "Against measurements on dense films and bulk glasses of oxides and oxynitrides, this method's mean error, and its root-mean-square error in a change, were: density 1% low and 5% (45 cases); Young's modulus 18% low and 21% (29 cases); index 1% high and 3% (34 cases); dielectric constant κ 3% low and 37% (76 cases); Tauc gap 13% low and 23% (31 cases, and 1 with no value). Over amorphous materials of all sorts, they were 1% high and 2% for 50 bond lengths, and 1% high and 13% for 53 coordination numbers. No formation energy or thermal conductivity was compared. Those cases had ε∞ from VASP's finite field at one k-point, so the index and κ with our DFT code's ε∞ haven't been compared with measurements.", "properties": {"density": {"bar": "met", "least_change_taken_as_resolved": "12%"}, "Young's modulus": {"bar": "missed, with an error in a change of 21% (23% among films), against a bar of 11% and 64% for predicting no change", "least_change_taken_as_resolved": "26%"}, "refractive index": {"bar": "missed, with an error in a change of 4.1% among films, against a bar of 3.5% and 19% for predicting no change", "least_change_taken_as_resolved": "7%"}, "dielectric constant κ": {"bar": "missed, with an error in a change of 37% (45% among films), against a bar of 15% and 90% for predicting no change", "least_change_taken_as_resolved": "57%"}, "mean bond length": {"bar": "missed, with an error in a change of 2.7% among films, against a bar of 2% and 22% for predicting no change", "least_change_taken_as_resolved": "4%"}, "mean coordination number": {"bar": "missed, with an error in a change of 13% (15% among films), against a bar of 10% and 69% for predicting no change", "least_change_taken_as_resolved": "17%"}}}, "density_g_per_cm3": {"mean": 6.213, "standard_error": 0.052, "cells": 6}, "youngs_modulus_gpa": {"mean": 114.93, "standard_error": 6.78, "cells": 6}, "refractive_index": {"mean": 2.082, "standard_error": 0.011, "cells": 4}, "static_dielectric_constant": {"mean": 13.514, "standard_error": 0.436, "cells": 4}, "mean_coordination": {"mean": 5.571, "standard_error": 0.057, "cells": 6}, "mean_bond_length_angstrom": {"mean": 2.091, "standard_error": 0.004, "cells": 6}, "formation_energy_ev_per_atom": {"mean": -1.916, "standard_error": 0.008, "cells": 6}, "reuss_lower_bound_on_youngs_modulus_gpa": 103.463, "neighbours": {"In": {"O": {"number": 5.541, "median_distance_angstrom": 2.155}}, "Mg": {"O": {"number": 5.108, "median_distance_angstrom": 2.043}}, "O": {"In": {"number": 1.126, "median_distance_angstrom": 2.155}, "Mg": {"number": 0.519, "median_distance_angstrom": 2.043}, "Sn": {"number": 1.706, "median_distance_angstrom": 2.064}}, "Sn": {"O": {"number": 5.75, "median_distance_angstrom": 2.064}}}, "notes_on_the_results": {"remarks": ["1 of the 6 melts showed Bragg peaks at first, and ended amorphous only when cooled again, faster.", "HSE06's highest filled and lowest empty levels at Γ, which may be a defect's, lie 2.27, 2.47, 2.36, 2.30 eV apart in the cells. It puts the six levels on each side of the gap 1.10 eV further apart, on average, than r²SCAN does.", "No Tauc gap is given, since the fitted line ends below the cells' lowest transitions.", "The cells' own indices are 2.066, 2.061, 2.093, 2.109, and those cells' mean density is 6.179 g/cm³."]}, "run_times": ["r²SCAN response to a field in our DFT code, 4 runs (96 to 103 atoms): 28 to 29 s each on one H100."]}